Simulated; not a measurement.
{"formula": "CeO2", "space_group": "Fm-3m", "property": "the elastic constants, and the bulk, shear and Young's moduli", "method": {"name": "small strains, starting from the crystal as relaxed in r²SCAN", "program": "VASP 6.6.1", "run_in": "r²SCAN", "as_run": ["VASP strained the relaxed crystal, in r²SCAN."], "in_general": "The cell is strained slightly along each independent direction, its atoms are relaxed, and the elastic constants are read from the stresses, in the ground state's own method and magnetic order. The moduli are Hill's means for a dense polycrystal at 0 K. They say how a perfect crystal gives at first, and nothing of when it yields or breaks. Our DFT code, VASP or ABINIT gives the forces and stresses, and our own scripts fit the constants to them. Outside our DFT code they also relax the atoms, and they correct VASP's stress for its cutoff."}, "notes": ["VASP strained the relaxed crystal, in r²SCAN."], "values": {"bulk_modulus_in_GPa": 190, "shear_modulus_in_GPa": 78, "Young's_modulus_in_GPa": 205}, "structure": {"cell": {"a": 5.441}, "sites": [["Ce", "4a", 0, 0, 0], ["O", "8c", 0.25, 0.25, 0.25]], "relaxed_in": "r²SCAN", "starting_structure": "a measured one from the Crystallography Open Database"}, "notes_on_the_results": {"notes": ["Elastic constants in GPa (atoms relaxed under strains of about 1%): C₁₁ = 360, C₁₂ = 104, C₄₄ = 54.9.", "A polycrystal, by Hill's mean: bulk modulus 190 GPa, shear modulus 77.6 GPa, Young's modulus 205 GPa, Poisson's ratio 0.32."]}, "run_times": {"this_calculation": ["The learned potential PET-OMat, finite-difference Hessian to precondition DFT's relaxation, 2 runs (3 atoms): 7 to 8 s each on 4 vCPUs (AMD EPYC).", "VASP, r²SCAN relaxation in a fixed cell for the elastic constants, 2 runs (3 atoms, 432 k-points, 2 steps): 1.7 to 1.9 min each on 4 vCPUs (AMD EPYC).", "Together these used 15 vCPU-minutes."]}}